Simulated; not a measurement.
{"material": "amorphous SiO₂/largely crystalline HfO₂ with an oxide layer of 75% Tm and 25% Po", "family": "dipole layers between amorphous silica and largely crystalline hafnia", "design": {"dopant": "Po", "codopant": "Tm", "share": 75}, "added_cations_1e14_per_cm2": {"Po": 1.81, "Tm": 5.44}, "method": "Learned potentials made this structure. NEP89 quenched the two films, and PET-MAD relaxed them, and then, with every mass set to 25 u, melted the middle of the stack at 5000 K, held it at 3200 K for 4.5 ps, cooled it to 1400 K in 9 ps and then to 100 K, and relaxed it. r²SCAN in our DFT code at 500 eV (PAW, Γ point, dipole correction) then relaxed it for up to 12 steps, towards 0.12 eV/Å. Atoms tagged 0 stayed where the potentials put them, and those tagged 2 moved as one body. The undoped stacks' and crystalline oxides' values were calculated beforehand in our DFT code, with the same PAW files. A threshold shift is the vacuum step of a blank, which is the same stack with a layer of HfO₂, less this stack's. The learned potential is poor for open 4f shells, so it melted Lu in place of Tm, and only the DFT relaxation tells the two apart. There Tm is trivalent, with its 4f electrons held in the core, so their levels are left out of the gap.", "check_against_measurements": "This method missed its check: for six elements, differences between mean shifts were 0.32 V off, where 0.25 was allowed and predicting no change gives 0.44. That supports a large change's direction, and not its size. The other quantities are unchecked. No measured shift was compared for Po. No measured shift was compared for Tm.", "limits": "There is no silicon channel, gate metal or fixed charge, and the layer was put at the interface by hand. The potentials have no explicit long-range electrostatics. PET-MAD's energies favour large dipoles more than r²SCAN's do, so it probably exaggerates differences between layers. The slab's free faces can set its gap. The melt's height is fixed by an assumed volume for each oxide, which the added thickness mostly repeats.", "note": "This is one small glass. Its step scatters from glass to glass by 0.6 to 1.2 V, depending on the layer, so only the mean of many is a prediction. A state's shares are as our DFT code divides it among the atoms, and another division would give other shares.", "caution": "Some of these results are doubtful; see the notes after them.", "zero_of_the_shifts": "The blank only adds HfO₂ to HfO₂, which should shift nothing, yet its vacuum step lies 0.26 ± 0.05 V from that of the stack with no layer, for an unknown cause. So the zero of these shifts is unsure by about that much, and those from the blank were mostly more negative than the measured ones.", "threshold_shift_of_all_cells_V": {"mean": -0.529, "standard_error": 0.073, "cells": 125, "mean_from_the_stack_with_no_layer": -0.262}, "r2SCAN": {"vacuum_step_hafnia_less_silica_eV": -0.612, "slab_gap_eV": 1.482, "highest_filled_state_shares": {"O": 0.95, "Si": 0.0, "Hf": 0.05, "Po": 0.0, "Tm": 0.0}, "lowest_empty_state_shares": {"O": 0.46, "Si": 0.02, "Hf": 0.01, "Po": 0.51, "Tm": 0.01}, "threshold_shift_V": -1.387, "largest_force_left_eV_per_angstrom": 0.095, "dopants": {"Po": {"effective_coordination_number": 3.5, "oxygen_bond_angstrom": 2.064, "share_of_its_oxygens_on_Si": 0.57, "share_of_its_oxygens_on_Hf": 0.29}, "Tm": {"effective_coordination_number": 5.73, "oxygen_bond_angstrom": 2.254, "share_of_its_oxygens_on_Si": 0.3, "share_of_its_oxygens_on_Hf": 0.7}}, "Si_O_Si_bridges": 41, "oxygens_on_one_Si": 14, "O_O_bonds": 0}, "HSE06_on_that_structure": {"vacuum_step_hafnia_less_silica_eV": -0.663, "slab_gap_eV": 2.456}, "structure_from_the_learned_potentials": {"cell_angstrom": [10.5, 10.5, 29.0], "elements": "O O O O Si O O Si O O O Si O O Si O O Si O O O O O O O O O O Si O Si O Si O O Si O Si O O O O Si O Si O O Si O O Si Si Si O O Si O O O O O Si Si O Si Si O Si Si Si O O O O O O O O O O O Hf Hf O Hf Hf O O O O O O O O O O O O O Hf O Hf O Hf O O O Hf O O O O Hf O O O O O Hf O Hf O Hf Hf Hf Hf Hf Hf Hf Hf O O O Hf Hf O O Hf O O O Hf O Hf O O O Po Tm Tm O O Tm O O Tm O O O O O Tm Po Tm O", "tags": "101111010100111100110011010010011000100010010101010101110000000101001001112111112221212111222121222222121211122211112212112111112122122222221112111111111111111111111", "positions_angstrom": [[1.056, 1.622, 10.196], [8.316, 8.392, 5.413], [4.567, 3.748, 11.576], [9.42, 0.342, 10.884], [1.136, 9.866, 13.993], [7.81, 2.276, 12.027], [6.318, 6.711, 5.234], [4.323, 2.14, 11.805], [1.421, 1.264, 5.488], [6.848, 0.512, 10.116], [6.534, 1.057, 5.913], [5.37, 5.598, 5.926], [5.13, 9.089, 10.148], [4.422, 4.847, 9.271], [9.659, 6.01, 11.723], [7.445, 2.251, 19.491], [9.181, 1.003, 5.554], [1.27, 0.757, 8.785], [0.775, 5.615, 11.987], [7.585, 9.811, 12.441], [0.269, 9.429, 5.689], [5.67, 9.144, 5.721], [9.096, 7.206, 12.576], [3.444, 7.299, 9.36], [2.613, 5.385, 7.529], [6.836, 4.383, 10.61], [7.86, 4.992, 8.091], [8.038, 2.604, 7.271], [5.301, 4.853, 10.624], [3.978, 0.631, 5.689], [2.709, 4.539, 6.145], [9.411, 6.123, 10.095], [4.37, 7.758, 10.651], [3.137, 3.019, 6.442], [5.168, 0.045, 7.987], [8.206, 8.943, 8.313], [1.134, 9.85, 9.662], [0.126, 0.5, 6.072], [1.202, 4.577, 5.553], [2.591, 0.856, 7.858], [2.759, 2.098, 12.337], [9.595, 8.329, 7.735], [6.825, 8.054, 5.996], [5.259, 6.434, 11.081], [2.78, 1.459, 6.357], [4.445, 1.223, 10.438], [8.992, 4.563, 5.751], [8.132, 3.574, 11.194], [10.44, 6.802, 5.761], [5.096, 1.634, 13.153], [10.389, 5.257, 6.234], [0.505, 0.167, 10.941], [3.793, 6.082, 8.37], [8.974, 4.574, 12.214], [9.167, 3.573, 9.872], [7.971, 10.124, 10.902], [3.939, 5.173, 5.257], [8.042, 10.459, 7.748], [7.034, 8.044, 7.625], [0.086, 0.824, 7.684], [4.993, 6.322, 7.327], [9.786, 8.22, 6.119], [7.77, 4.099, 6.741], [8.147, 8.834, 9.912], [9.235, 4.966, 8.96], [5.356, 0.11, 9.625], [6.305, 4.276, 6.082], [5.329, 0.082, 6.364], [9.643, 2.171, 16.224], [7.97, 1.132, 6.636], [10.423, 5.112, 7.868], [3.598, 8.192, 11.992], [4.447, 7.175, 20.12], [9.922, 3.727, 20.001], [5.653, 7.186, 23.711], [8.56, 2.857, 17.3], [4.79, 3.785, 19.871], [6.264, 10.497, 18.312], [4.63, 0.104, 20.254], [7.221, 5.425, 18.088], [8.416, 1.935, 21.949], [1.696, 8.932, 23.338], [4.282, 0.183, 22.238], [1.872, 4.705, 18.254], [9.529, 3.685, 22.238], [5.79, 5.688, 19.679], [5.694, 5.43, 21.755], [4.068, 9.079, 18.138], [5.814, 7.158, 14.043], [1.547, 7.291, 19.383], [8.095, 7.181, 23.764], [2.843, 0.183, 23.762], [3.167, 5.433, 21.95], [9.576, 8.742, 17.936], [0.402, 7.185, 23.71], [3.77, 4.759, 16.006], [5.653, 3.682, 23.713], [0.445, 8.931, 21.753], [2.844, 3.682, 23.766], [1.695, 5.432, 23.338], [8.094, 0.182, 23.762], [6.948, 8.932, 23.339], [4.133, 1.947, 18.186], [1.696, 1.931, 23.338], [2.414, 2.714, 16.506], [0.444, 5.433, 21.752], [8.637, 6.998, 15.907], [0.491, 9.148, 19.523], [9.587, 7.108, 20.11], [3.166, 1.934, 21.949], [8.418, 8.932, 21.949], [8.415, 5.434, 21.948], [0.003, 7.973, 16.244], [9.822, 5.884, 17.884], [1.75, 0.035, 19.344], [9.572, 0.162, 20.071], [8.094, 3.684, 23.765], [5.694, 1.925, 21.756], [5.513, 8.914, 19.541], [0.443, 1.924, 21.754], [0.425, 5.581, 19.566], [1.401, 6.512, 16.013], [6.946, 1.931, 23.34], [8.272, 7.284, 18.406], [3.64, 3.854, 17.928], [5.496, 9.644, 16.568], [8.525, 4.779, 16.57], [9.323, 1.981, 19.183], [4.281, 3.684, 22.242], [5.587, 1.692, 19.534], [2.844, 7.182, 23.763], [5.694, 8.931, 21.755], [4.232, 7.841, 15.892], [9.532, 0.184, 22.236], [6.946, 5.433, 23.34], [3.166, 8.933, 21.948], [0.403, 3.685, 23.708], [4.281, 7.185, 22.239], [5.654, 0.184, 23.711], [0.402, 0.183, 23.71], [6.477, 7.963, 17.488], [1.679, 4.522, 15.845], [4.119, 0.426, 15.909], [9.532, 7.184, 22.236], [10.271, 3.704, 15.769], [1.997, 3.956, 13.953], [8.904, 1.524, 14.981], [1.073, 3.532, 12.201], [7.252, 1.076, 13.712], [2.915, 7.378, 17.725], [2.385, 8.86, 14.215], [6.974, 7.386, 19.932], [7.776, 8.13, 13.965], [4.573, 5.726, 18.073], [6.814, 9.837, 15.066], [3.264, 1.846, 14.613], [1.491, 8.977, 17.166], [0.01, 1.395, 17.376], [10.301, 9.105, 14.601], [0.955, 10.243, 12.402], [7.021, 4.693, 15.429], [5.721, 6.144, 16.225], [3.698, 7.308, 13.901], [2.345, 0.532, 17.404], [1.498, 0.721, 14.789]]}, "structure_after_r2SCAN": {"cell_angstrom": [10.5, 10.5, 29.0], "elements": "O O O O Si O O Si O O O Si O O Si O O Si O O O O O O O O O O Si O Si O Si O O Si O Si O O O O Si O Si O O Si O O Si Si Si O O Si O O O O O Si Si O Si Si O Si Si Si O O O O O O O O O O O Hf Hf O Hf Hf O O O O O O O O O O O O O Hf O Hf O Hf O O O Hf O O O O Hf O O O O O Hf O Hf O Hf Hf Hf Hf Hf Hf Hf Hf O O O Hf Hf O O Hf O O O Hf O Hf O O O Po Tm Tm O O Tm O O Tm O O O O O Tm Po Tm O", "tags": "101111010100111100110011010010011000100010010101010101110000000101001001112111112221212111222121222222121211122211112212112111112122122222221112111111111111111111111", "positions_angstrom": [[0.991, 1.747, 10.084], [8.316, 8.392, 5.413], [4.652, 3.976, 11.634], [9.323, 0.472, 10.769], [1.135, 10.305, 13.95], [7.665, 2.387, 11.937], [6.318, 6.711, 5.234], [4.246, 2.398, 11.734], [1.421, 1.264, 5.488], [6.759, 0.594, 10.057], [6.534, 1.057, 5.913], [5.37, 5.598, 5.926], [4.895, 9.296, 10.254], [4.411, 4.904, 9.316], [9.624, 6.085, 11.665], [7.19, 2.69, 19.219], [9.181, 1.003, 5.554], [1.27, 0.757, 8.785], [0.752, 5.595, 11.802], [7.489, 9.916, 12.342], [0.269, 9.429, 5.689], [5.67, 9.144, 5.721], [9.06, 7.262, 12.54], [3.413, 7.38, 9.226], [2.613, 5.385, 7.529], [6.874, 4.632, 10.605], [7.86, 4.992, 8.091], [8.038, 2.604, 7.271], [5.326, 5.063, 10.64], [3.978, 0.631, 5.689], [2.709, 4.539, 6.145], [9.355, 6.17, 10.051], [4.198, 7.873, 10.583], [3.137, 3.019, 6.442], [5.168, 0.045, 7.987], [8.206, 8.943, 8.313], [1.103, 9.921, 9.744], [0.126, 0.5, 6.072], [1.202, 4.577, 5.553], [2.591, 0.856, 7.858], [2.664, 2.535, 12.224], [9.595, 8.329, 7.735], [6.825, 8.054, 5.996], [5.258, 6.663, 10.973], [2.78, 1.459, 6.357], [4.386, 1.46, 10.376], [8.992, 4.563, 5.751], [8.07, 3.691, 11.174], [10.44, 6.802, 5.761], [4.93, 1.836, 13.094], [10.389, 5.257, 6.234], [0.404, 0.372, 10.897], [3.793, 6.082, 8.37], [8.972, 4.634, 12.219], [9.154, 3.61, 9.9], [7.895, 10.225, 10.818], [3.939, 5.173, 5.257], [8.042, 10.459, 7.748], [7.034, 8.044, 7.625], [0.086, 0.824, 7.684], [4.993, 6.322, 7.327], [9.786, 8.22, 6.119], [7.77, 4.099, 6.741], [8.091, 8.885, 9.908], [9.235, 4.966, 8.96], [5.245, 0.245, 9.622], [6.305, 4.276, 6.082], [5.329, 0.082, 6.364], [9.354, 2.498, 16.019], [7.97, 1.132, 6.636], [10.423, 5.112, 7.868], [3.195, 8.065, 11.804], [4.107, 7.573, 19.759], [9.627, 4.159, 19.678], [5.31, 7.6, 23.422], [8.215, 3.192, 17.006], [4.467, 4.159, 19.65], [6.065, 10.795, 18.09], [4.322, 0.526, 19.961], [6.966, 5.77, 17.839], [8.072, 2.349, 21.66], [1.352, 9.346, 23.048], [3.939, 0.597, 21.949], [1.622, 5.211, 18.012], [9.186, 4.099, 21.949], [5.503, 6.087, 19.419], [5.351, 5.843, 21.466], [3.76, 9.56, 17.896], [5.388, 7.362, 13.833], [1.226, 7.703, 19.263], [7.752, 7.595, 23.474], [2.5, 0.596, 23.473], [2.824, 5.847, 21.661], [9.241, 9.127, 17.657], [0.059, 7.598, 23.42], [3.545, 4.855, 15.743], [5.31, 4.096, 23.424], [0.102, 9.345, 21.463], [2.5, 4.096, 23.476], [1.352, 5.846, 23.048], [7.751, 0.596, 23.473], [6.604, 9.345, 23.05], [4.09, 2.34, 17.815], [1.353, 2.344, 23.049], [2.045, 3.053, 16.546], [0.101, 5.847, 21.462], [8.357, 7.371, 15.634], [0.177, 9.571, 19.237], [9.233, 7.466, 19.808], [2.823, 2.348, 21.66], [8.074, 9.346, 21.659], [8.072, 5.847, 21.658], [-0.231, 8.262, 16.07], [9.613, 6.325, 17.528], [1.425, 0.484, 19.134], [9.231, 0.541, 19.791], [7.751, 4.098, 23.476], [5.35, 2.338, 21.466], [5.232, 9.338, 19.314], [0.1, 2.338, 21.464], [0.109, 6.004, 19.324], [1.236, 6.868, 15.718], [6.603, 2.345, 23.05], [7.958, 7.676, 18.132], [3.384, 4.166, 17.762], [5.238, 9.922, 16.345], [8.247, 5.138, 16.341], [9.068, 2.362, 18.936], [3.938, 4.098, 21.953], [5.369, 2.086, 19.295], [2.5, 7.596, 23.474], [5.351, 9.344, 21.466], [3.939, 8.123, 15.775], [9.189, 0.597, 21.947], [6.603, 5.846, 23.051], [2.823, 9.346, 21.659], [0.06, 4.098, 23.418], [3.938, 7.598, 21.95], [5.31, 0.598, 23.422], [0.059, 0.597, 23.42], [6.124, 8.232, 17.266], [1.325, 4.858, 15.856], [4.009, 0.832, 15.717], [9.189, 7.597, 21.947], [9.982, 4.037, 15.562], [1.69, 4.172, 13.952], [8.733, 1.783, 14.753], [0.822, 3.598, 12.281], [7.045, 1.175, 13.603], [2.718, 7.736, 17.729], [2.499, 9.429, 13.948], [6.661, 7.761, 19.688], [7.422, 8.172, 13.748], [4.296, 6.022, 17.807], [6.59, 9.927, 14.847], [3.223, 2.426, 14.622], [1.198, 9.276, 17.085], [-0.308, 1.751, 17.192], [10.37, 9.435, 14.482], [0.838, 10.767, 12.402], [6.82, 5.109, 15.107], [5.402, 6.413, 15.984], [3.29, 7.576, 13.838], [2.186, 0.804, 17.218], [1.463, 1.154, 14.764]]}, "notes_on_the_results": {"known_limit": "Where our DFT code holds a lanthanide's 4f shell in the core, it uses pslibrary's PAW files with an added f projector. That projector was set by agreement with VASP, so a repeat in VASP isn't wholly independent. "}, "run_times": ["melt and quench of 2 cells with the learned potential PET-MAD, 64 runs (165 atoms): 2,279 to 7,648 s each on 4 vCPUs (AMD EPYC, Intel Xeon).", "r²SCAN relaxation in our DFT code, 127 runs (165 atoms): 363 to 1,879 s each on 16 vCPUs (AMD EPYC, Intel Xeon).", "HSE06 single point in our DFT code, 4 runs (165 atoms): 775 to 1,304 s each on 16 vCPUs (AMD EPYC, Intel Xeon)."]}